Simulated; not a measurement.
{"material": "β-AlIn₀.₂₅Ga₀.₇₅O₃/β-AlGaO₃ on β-Ga₂O₃(010)", "family": "junctions of β-Ga₂O₃'s alloys", "design": {"substrate": "beta-Ga2O3", "face": "010", "first": "beta-AlIn0.25Ga0.75O3", "second": "beta-AlGaO3"}, "junction": "β-AlIn₀.₂₅Ga₀.₇₅O₃/β-AlGaO₃ on β-Ga₂O₃(010)", "structure": "β-gallia", "substrate": "β-Ga₂O₃", "face": "(010)", "method": {"program": "dft", "version": "0.2.0 for most permittivities and relaxations of superlattices", "settings": "PAW at 520 eV. Each layer is relaxed in r²SCAN as a strained bulk crystal. Its band edges are those of a dielectric-dependent hybrid, which is PBE0 with its share of exact exchange set once to the inverse of the layer's electronic permittivity in r²SCAN. r²SCAN adds the shifts from a finer k-mesh and from spin–orbit coupling. The potentials at the atoms of an r²SCAN superlattice line up the two layers, whose middles are held while the interfaces relax, and the barriers are the mean of its two interfaces'."}, "check_against_measurements": {"summary": "The barrier for electrons was compared with 10 measured junctions of β-(Al,Ga)₂O₃ on β-Ga₂O₃ (Bhuiyan et al., 2020, 2021 and 2023; Wakabayashi et al., 2018), each a valence offset from photoemission plus measured gaps, with up to 52% Al, which was rounded to eighths. Its mean error was 0.07 eV in a value and 0.12 eV in a change between two junctions, but nine of the ten come from one laboratory and are uncertain by 0.15 to 0.2 eV, and four are on (100), which isn't offered here since its calculated value depends by up to 0.2 eV on where the alloy's cell is cut. The barrier for holes, on which the type of alignment rests, failed its check, and the face's effect, alloys with In or more Al, other substrates and the gaps are unchecked.", "properties": {"barrier for electrons": {"bar": "met", "least_change_taken_as_resolved": "0.2 eV"}}, "failed": {"barrier for holes": "an error in a change of 0.133 eV, against a bar of 0.06 and 0.125 for predicting no change"}}, "warnings": "An alloy is one small ordered cell, the interfaces are undoped, and the atoms don't vibrate. Whether a layer could be grown, or would relax its strain, separate or take another structure, is untested.", "definitions": "The barrier for electrons is the second layer's conduction edge less the first's, and that for holes is the first's valence edge less the second's. Of the four methods, the last is the result, and the only one that the check against measurements speaks of. The substrate only sets the lattice in the plane. Strain is positive under tension, against a lattice that in an alloy is interpolated linearly between calculated ones.", "barriers_from_the_first_layer_into_the_second_eV": {"r²SCAN": {"electrons": 0.408, "holes": -0.112}, "HSE06": {"electrons": 0.431, "holes": -0.096}, "dielectric-dependent hybrid": {"electrons": 0.453, "holes": -0.07}, "that hybrid with spin–orbit coupling": {"electrons": 0.453, "holes": -0.07}}, "calculated_alignment": "between straddling and staggered, as one barrier is under 0.1 eV", "layers": [{"material": "β-AlIn₀.₂₅Ga₀.₇₅O₃", "is_an_ordered_model_of_an_alloy": true, "strains_along_the_cell_vectors_in_the_plane_percent": [0.73, 0.34], "principal_strains_in_the_plane_percent": [0.07, 0.84], "strain_along_the_growth_percent": -0.52, "mean_bonds_A": {"In–O": 2.131, "Al–O": 1.952, "Ga–O in tetrahedra": 1.841, "Al–O in tetrahedra": 1.796}, "electronic_permittivity_r2scan": 3.4, "share_of_exact_exchange": 0.294, "orbitals_of_the_edges_r2scan": {"valence": {"O 2p": 0.98, "Al 3p": 0.007}, "conduction": {"O 2s": 0.285, "O 2p": 0.092, "In 5s": 0.166, "Al 3s": 0.137, "Al 3p": 0.008, "Ga 4s": 0.296, "Ga 4p": 0.013}}, "gap_eV": {"r²SCAN": 3.441, "HSE06": 4.546, "dielectric-dependent hybrid": 5.732, "that hybrid with spin–orbit coupling": 5.733}, "structure_before_relaxing_A": {"symbols": ["O", "O", "O", "O", "O", "O", "O", "O", "O", "O", "O", "O", "In", "Al", "Al", "Al", "Ga", "Al", "Ga", "Ga"], "cell": [[5.809, 0.0, 0.0], [-2.925066, 11.899769, 0.0], [0.0, 0.0, 3.012804]], "positions": [[0.156354, 1.963462, 0.0], [2.764431, 2.05866, 0.0], [0.04208, 5.902285, 0.0], [2.841854, 5.997484, 0.0], [0.119503, 9.841109, 0.0], [2.72758, 9.936307, 0.0], [4.304387, 0.047599, 1.506402], [1.582036, 3.891225, 1.506402], [4.190113, 3.986423, 1.506402], [-1.306179, 7.913346, 1.506402], [1.301898, 8.008545, 1.506402], [-1.420453, 11.85217, 1.506402], [2.990452, 4.045922, 0.0], [-0.106518, 7.853848, 0.0], [1.356015, 1.903963, 1.506402], [1.527919, 9.995806, 1.506402], [4.354899, 1.070979, 0.0], [-1.470965, 10.82879, 0.0], [-0.008432, 4.878905, 1.506402], [2.892366, 7.020864, 1.506402]]}, "structure_after_relaxing_A": {"symbols": ["O", "O", "O", "O", "O", "O", "O", "O", "O", "O", "O", "O", "In", "Al", "Al", "Al", "Ga", "Al", "Ga", "Ga"], "cell": [[5.809, 0.0, 0.0], [-2.925066, 11.899769, 0.0], [0.0, 0.0, 3.005435]], "positions": [[0.178785, 1.755214, -0.0], [2.671347, 1.874483, 0.0], [0.100165, 6.05882, -0.0], [2.87577, 6.191707, -0.0], [0.088729, 9.864299, 0.0], [2.702485, 9.982857, 0.0], [4.273405, -0.05353, 1.502718], [1.440109, 3.761839, 1.502718], [4.373211, 3.946846, 1.502718], [-1.20286, 7.980113, 1.502718], [1.291338, 8.136985, 1.502718], [-1.465114, 11.731685, 1.502718], [2.954364, 4.066224, 0.0], [-0.051966, 7.949889, -0.0], [1.311528, 1.721195, 1.502718], [1.49962, 10.028781, 1.502718], [4.322254, 0.987859, 0.0], [-1.497701, 10.780213, 0.0], [0.039388, 4.991616, 1.502718], [2.934486, 7.240595, 1.502718]]}}, {"material": "β-AlGaO₃", "is_an_ordered_model_of_an_alloy": true, "strains_along_the_cell_vectors_in_the_plane_percent": [1.66, 1.85], "principal_strains_in_the_plane_percent": [1.64, 1.93], "strain_along_the_growth_percent": -1.58, "mean_bonds_A": {"Al–O": 1.942, "Ga–O in tetrahedra": 1.854}, "electronic_permittivity_r2scan": 3.37, "share_of_exact_exchange": 0.297, "orbitals_of_the_edges_r2scan": {"valence": {"O 2p": 0.981, "Ga 4p": 0.008}, "conduction": {"O 2s": 0.3, "O 2p": 0.061, "Al 3s": 0.198, "Ga 4s": 0.422, "Ga 4p": 0.018}}, "gap_eV": {"r²SCAN": 3.737, "HSE06": 4.881, "dielectric-dependent hybrid": 6.115, "that hybrid with spin–orbit coupling": 6.116}, "structure_before_relaxing_A": {"symbols": ["O", "O", "O", "O", "O", "O", "O", "O", "O", "O", "O", "O", "Al", "Al", "Al", "Al", "Ga", "Ga", "Ga", "Ga"], "cell": [[5.809, 0.0, 0.0], [-2.925066, 11.899769, 0.0], [0.0, 0.0, 2.942612]], "positions": [[0.156354, 1.963462, 0.0], [2.764431, 2.05866, 0.0], [0.04208, 5.902285, 0.0], [2.841854, 5.997484, 0.0], [0.119503, 9.841109, 0.0], [2.72758, 9.936307, 0.0], [4.304387, 0.047599, 1.471306], [1.582036, 3.891225, 1.471306], [4.190113, 3.986423, 1.471306], [-1.306179, 7.913346, 1.471306], [1.301898, 8.008545, 1.471306], [-1.420453, 11.85217, 1.471306], [2.990452, 4.045922, 0.0], [-0.106518, 7.853848, 0.0], [1.356015, 1.903963, 1.471306], [1.527919, 9.995806, 1.471306], [4.354899, 1.070979, 0.0], [-1.470965, 10.82879, 0.0], [-0.008432, 4.878905, 1.471306], [2.892366, 7.020864, 1.471306]]}, "structure_after_relaxing_A": {"symbols": ["O", "O", "O", "O", "O", "O", "O", "O", "O", "O", "O", "O", "Al", "Al", "Al", "Al", "Ga", "Ga", "Ga", "Ga"], "cell": [[5.809, 0.0, 0.0], [-2.925066, 11.899769, 0.0], [0.0, 0.0, 2.927117]], "positions": [[0.203395, 1.934882, 0.0], [2.757639, 2.091436, -0.0], [0.047462, 5.9645, 0.0], [2.836473, 5.935269, 0.0], [0.126295, 9.808333, 0.0], [2.680539, 9.964887, 0.0], [4.299005, -0.014615, 1.463558], [1.588828, 3.858448, 1.463558], [4.143072, 4.015002, 1.463558], [-1.259138, 7.884767, 1.463558], [1.295106, 8.041321, 1.463558], [-1.415071, 11.914385, 1.463558], [2.954693, 4.054115, 0.0], [-0.070759, 7.845654, -0.0], [1.391774, 1.89577, 1.463558], [1.49216, 10.003999, 1.463558], [4.36664, 1.090225, 0.0], [-1.482705, 10.809544, 0.0], [-0.020172, 4.85966, 1.463558], [2.904107, 7.040109, 1.463558]]}}], "superlattice": {"thicknesses_A": {"β-AlGaO₃": 10.2, "β-AlIn₀.₂₅Ga₀.₇₅O₃": 10.5}, "atoms_held": [2, 5, 9, 12, 16, 19, 22, 25, 29, 32, 36, 39, 44, 47, 50, 53, 58, 61, 64, 67, 71, 74, 78, 81, 85, 88, 93, 96, 100, 103, 107, 110, 113, 116, 121, 124, 127, 130, 135, 138], "structure_before_relaxing_A": {"symbols": ["O", "O", "O", "O", "O", "O", "O", "O", "O", "O", "O", "O", "O", "O", "O", "O", "O", "O", "O", "O", "O", "O", "O", "O", "O", "O", "O", "O", "O", "O", "O", "O", "O", "O", "O", "O", "O", "O", "O", "O", "O", "O", "Al", "Al", "Al", "Al", "Al", "Al", "Al", "Al", "Al", "Al", "Al", "Al", "Al", "Al", "Ga", "Ga", "Ga", "Ga", "Ga", "Ga", "Ga", "Ga", "Ga", "Ga", "Ga", "Ga", "Ga", "Ga", "O", "O", "O", "O", "O", "O", "O", "O", "O", "O", "O", "O", "O", "O", "O", "O", "O", "O", "O", "O", "O", "O", "O", "O", "O", "O", "O", "O", "O", "O", "O", "O", "O", "O", "O", "O", "O", "O", "O", "O", "O", "O", "In", "In", "In", "Al", "Al", "Al", "Al", "Al", "Al", "Al", "Al", "Al", "Al", "Al", "Ga", "Ga", "Ga", "Al", "Al", "Al", "Al", "Ga", "Ga", "Ga", "Ga", "Ga", "Ga", "Ga"], "cell": [[5.809, 0.0, 0.0], [-2.925066, 11.899769, 0.0], [0.0, 0.0, 20.763932]], "positions": [[0.203395, 1.934882, 0.0], [0.203395, 1.934882, 2.927117], [0.203395, 1.934882, 5.854234], [0.203395, 1.934882, 8.781351], [2.757639, 2.091436, 2.927117], [2.757639, 2.091436, 5.854234], [2.757639, 2.091436, 8.781351], [0.047462, 5.9645, 0.0], [0.047462, 5.9645, 2.927117], [0.047462, 5.9645, 5.854234], [0.047462, 5.9645, 8.781351], [2.836473, 5.935269, 2.927117], [2.836473, 5.935269, 5.854234], [2.836473, 5.935269, 8.781351], [0.126295, 9.808333, 0.0], [0.126295, 9.808333, 2.927117], [0.126295, 9.808333, 5.854234], [0.126295, 9.808333, 8.781351], [2.680539, 9.964887, 2.927117], [2.680539, 9.964887, 5.854234], [2.680539, 9.964887, 8.781351], [1.373939, 11.885154, 1.463558], [1.373939, 11.885154, 4.390675], [1.373939, 11.885154, 7.317792], [1.588828, 3.858448, 1.463558], [1.588828, 3.858448, 4.390675], [1.588828, 3.858448, 7.317792], [1.588828, 3.858448, 10.244909], [4.143072, 4.015002, 1.463558], [4.143072, 4.015002, 4.390675], [4.143072, 4.015002, 7.317792], [-1.259138, 7.884767, 1.463558], [-1.259138, 7.884767, 4.390675], [-1.259138, 7.884767, 7.317792], [-1.259138, 7.884767, 10.244909], [1.295106, 8.041321, 1.463558], [1.295106, 8.041321, 4.390675], [1.295106, 8.041321, 7.317792], [1.509995, 0.014616, 1.463558], [1.509995, 0.014616, 4.390675], [1.509995, 0.014616, 7.317792], [1.509995, 0.014616, 10.244909], [2.954693, 4.054115, 0.0], [2.954693, 4.054115, 2.927117], [2.954693, 4.054115, 5.854234], [2.954693, 4.054115, 8.781351], [-0.070759, 7.845654, 2.927117], [-0.070759, 7.845654, 5.854234], [-0.070759, 7.845654, 8.781351], [1.391774, 1.89577, 1.463558], [1.391774, 1.89577, 4.390675], [1.391774, 1.89577, 7.317792], [1.49216, 10.003999, 1.463558], [1.49216, 10.003999, 4.390675], [1.49216, 10.003999, 7.317792], [1.49216, 10.003999, 10.244909], [4.36664, 1.090225, 0.0], [4.36664, 1.090225, 2.927117], [4.36664, 1.090225, 5.854234], [4.36664, 1.090225, 8.781351], [-1.482705, 10.809544, 2.927117], [-1.482705, 10.809544, 5.854234], [-1.482705, 10.809544, 8.781351], [-0.020172, 4.85966, 1.463558], [-0.020172, 4.85966, 4.390675], [-0.020172, 4.85966, 7.317792], [2.904107, 7.040109, 1.463558], [2.904107, 7.040109, 4.390675], [2.904107, 7.040109, 7.317792], [2.904107, 7.040109, 10.244909], [0.178785, 1.755214, 11.747627], [0.178785, 1.755214, 14.753062], [0.178785, 1.755214, 17.758497], [2.671347, 1.874483, 11.747627], [2.671347, 1.874483, 14.753062], [2.671347, 1.874483, 17.758497], [2.671347, 1.874483, -0.0], [0.100165, 6.05882, 11.747627], [0.100165, 6.05882, 14.753062], [0.100165, 6.05882, 17.758497], [2.87577, 6.191707, 11.747627], [2.87577, 6.191707, 14.753062], [2.87577, 6.191707, 17.758497], [2.87577, 6.191707, -0.0], [0.088729, 9.864299, 11.747627], [0.088729, 9.864299, 14.753062], [0.088729, 9.864299, 17.758497], [2.702485, 9.982857, 11.747627], [2.702485, 9.982857, 14.753062], [2.702485, 9.982857, 17.758497], [2.702485, 9.982857, -0.0], [1.348339, 11.846239, 10.24491], [1.348339, 11.846239, 13.250345], [1.348339, 11.846239, 16.25578], [1.348339, 11.846239, 19.261215], [1.440109, 3.761839, 13.250345], [1.440109, 3.761839, 16.25578], [1.440109, 3.761839, 19.261215], [4.373211, 3.946846, 10.24491], [4.373211, 3.946846, 13.250345], [4.373211, 3.946846, 16.25578], [4.373211, 3.946846, 19.261215], [-1.20286, 7.980113, 13.250345], [-1.20286, 7.980113, 16.25578], [-1.20286, 7.980113, 19.261215], [1.291338, 8.136985, 10.24491], [1.291338, 8.136985, 13.250345], [1.291338, 8.136985, 16.25578], [1.291338, 8.136985, 19.261215], [-1.465114, 11.731685, 13.250345], [-1.465114, 11.731685, 16.25578], [-1.465114, 11.731685, 19.261215], [2.954364, 4.066224, 11.747627], [2.954364, 4.066224, 14.753062], [2.954364, 4.066224, 17.758497], [-0.051966, 7.949889, 11.747627], [-0.051966, 7.949889, 14.753062], [-0.051966, 7.949889, 17.758497], [-0.051966, 7.949889, -0.0], [1.311528, 1.721195, 10.24491], [1.311528, 1.721195, 13.250345], [1.311528, 1.721195, 16.25578], [1.311528, 1.721195, 19.261215], [1.49962, 10.028781, 13.250345], [1.49962, 10.028781, 16.25578], [1.49962, 10.028781, 19.261215], [4.322254, 0.987859, 11.747627], [4.322254, 0.987859, 14.753062], [4.322254, 0.987859, 17.758497], [-1.497701, 10.780213, 11.747627], [-1.497701, 10.780213, 14.753062], [-1.497701, 10.780213, 17.758497], [-1.497701, 10.780213, -0.0], [0.039388, 4.991616, 10.24491], [0.039388, 4.991616, 13.250345], [0.039388, 4.991616, 16.25578], [0.039388, 4.991616, 19.261215], [2.934486, 7.240595, 13.250345], [2.934486, 7.240595, 16.25578], [2.934486, 7.240595, 19.261215]]}, "structure_after_relaxing_A": {"symbols": ["O", "O", "O", "O", "O", "O", "O", "O", "O", "O", "O", "O", "O", "O", "O", "O", "O", "O", "O", "O", "O", "O", "O", "O", "O", "O", "O", "O", "O", "O", "O", "O", "O", "O", "O", "O", "O", "O", "O", "O", "O", "O", "Al", "Al", "Al", "Al", "Al", "Al", "Al", "Al", "Al", "Al", "Al", "Al", "Al", "Al", "Ga", "Ga", "Ga", "Ga", "Ga", "Ga", "Ga", "Ga", "Ga", "Ga", "Ga", "Ga", "Ga", "Ga", "O", "O", "O", "O", "O", "O", "O", "O", "O", "O", "O", "O", "O", "O", "O", "O", "O", "O", "O", "O", "O", "O", "O", "O", "O", "O", "O", "O", "O", "O", "O", "O", "O", "O", "O", "O", "O", "O", "O", "O", "O", "O", "In", "In", "In", "Al", "Al", "Al", "Al", "Al", "Al", "Al", "Al", "Al", "Al", "Al", "Ga", "Ga", "Ga", "Al", "Al", "Al", "Al", "Ga", "Ga", "Ga", "Ga", "Ga", "Ga", "Ga"], "cell": [[5.809, 0.0, 0.0], [-2.925066, 11.899769, 0.0], [0.0, 0.0, 20.763932]], "positions": [[0.207025, 1.847829, -0.029554], [0.213396, 1.905711, 2.908163], [0.203395, 1.934882, 5.854234], [0.209541, 1.85156, 8.790639], [2.754674, 2.080302, 2.913623], [2.757639, 2.091436, 5.854234], [2.749807, 2.058021, 8.783912], [0.063757, 6.019341, -0.001485], [0.046049, 5.969632, 2.923545], [0.047462, 5.9645, 5.854234], [0.070185, 6.015117, 8.766371], [2.826175, 5.941179, 2.917052], [2.836473, 5.935269, 5.854234], [2.838471, 5.957078, 8.815669], [0.077282, 9.841972, -0.011004], [0.123734, 9.808536, 2.926288], [0.126295, 9.808333, 5.854234], [0.126394, 9.815432, 8.775969], [2.677393, 9.975521, 2.917836], [2.680539, 9.964887, 5.854234], [2.672878, 9.953764, 8.798931], [1.362351, 11.881186, 1.454226], [1.373939, 11.885154, 4.390675], [1.373947, 11.878844, 7.31304], [1.578292, 3.852924, 1.457055], [1.588828, 3.858448, 4.390675], [1.585084, 3.856378, 7.312065], [1.523469, 3.81106, 10.128461], [4.135782, 4.029316, 1.485956], [4.143072, 4.015002, 4.390675], [4.14358, 4.024191, 7.286821], [-1.26848, 7.892175, 1.454514], [-1.259138, 7.884767, 4.390675], [-1.264334, 7.891472, 7.316912], [-1.236493, 7.93077, 10.255065], [1.297589, 8.064763, 1.4383], [1.295106, 8.041321, 4.390675], [1.297726, 8.047433, 7.318401], [1.505752, -0.046718, 1.378586], [1.509995, 0.014616, 4.390675], [1.512583, -0.006483, 7.334351], [1.479927, -0.079993, 10.338639], [2.940454, 4.042881, 0.042864], [2.94805, 4.052915, 2.935005], [2.954693, 4.054115, 5.854234], [2.946885, 4.041893, 8.722362], [-0.077441, 7.857102, 2.922629], [-0.070759, 7.845654, 5.854234], [-0.068293, 7.883175, 8.776775], [1.389671, 1.849573, 1.436211], [1.391774, 1.89577, 4.390675], [1.388464, 1.867824, 7.326276], [1.498754, 10.013761, 1.437336], [1.49216, 10.003999, 4.390675], [1.492431, 10.005824, 7.320987], [1.49181, 10.013582, 10.282267], [4.350928, 1.063691, -0.025598], [4.366168, 1.08022, 2.919864], [4.36664, 1.090225, 5.854234], [4.353031, 1.065792, 8.789004], [-1.481902, 10.817841, 2.903637], [-1.482705, 10.809544, 5.854234], [-1.490235, 10.795749, 8.81197], [-0.026253, 4.879698, 1.447321], [-0.020172, 4.85966, 4.390675], [-0.021956, 4.873902, 7.325052], [2.896457, 7.03952, 1.445156], [2.904107, 7.040109, 4.390675], [2.902248, 7.039304, 7.323126], [2.914078, 7.135703, 10.240124], [0.174834, 1.831269, 11.755217], [0.178785, 1.755214, 14.753062], [0.178785, 1.803415, 17.766294], [2.686125, 1.903403, 11.761362], [2.671347, 1.874483, 14.753062], [2.680566, 1.889661, 17.756424], [2.746144, 2.055379, -0.022511], [0.065398, 6.003847, 11.731576], [0.100165, 6.05882, 14.753062], [0.063578, 6.00973, 17.789285], [2.856643, 6.170298, 11.786735], [2.87577, 6.191707, 14.753062], [2.853881, 6.167549, 17.729724], [2.832306, 5.959498, -0.051011], [0.082454, 9.852249, 11.73799], [0.088729, 9.864299, 14.753062], [0.081541, 9.852118, 17.778171], [2.70397, 9.991723, 11.764529], [2.702485, 9.982857, 14.753062], [2.698479, 10.00036, 17.756036], [2.708413, 10.005112, -0.034123], [1.356915, 11.861778, 10.25395], [1.34953, 11.847755, 13.248271], [1.348339, 11.846239, 16.25578], [1.347866, 11.864598, 19.268443], [1.457898, 3.765313, 13.234881], [1.440109, 3.761839, 16.25578], [1.518873, 3.808305, 19.386831], [4.255049, 3.985594, 10.047172], [4.370377, 3.939112, 13.232531], [4.373211, 3.946846, 16.25578], [4.243975, 3.991653, 19.467172], [-1.201224, 7.975468, 13.249659], [-1.20286, 7.980113, 16.25578], [-1.240997, 7.930624, 19.264346], [1.289721, 8.088337, 10.273963], [1.285745, 8.132886, 13.252014], [1.291338, 8.136985, 16.25578], [1.291889, 8.102119, 19.260729], [-1.465079, 11.748194, 13.264453], [-1.465114, 11.731685, 16.25578], [-1.448042, 11.776873, 19.238343], [2.982393, 4.074026, 11.695741], [2.954364, 4.066224, 14.753062], [2.974467, 4.063652, 17.807962], [-0.062746, 7.912674, 11.741567], [-0.051966, 7.949889, 14.753062], [-0.066227, 7.920865, 17.77521], [-0.076859, 7.896587, -0.011966], [1.350643, 1.803839, 10.272344], [1.319809, 1.748569, 13.25742], [1.311528, 1.721195, 16.25578], [1.350368, 1.783379, 19.256502], [1.499265, 10.024811, 13.255257], [1.49962, 10.028781, 16.25578], [1.500318, 10.020682, 19.251836], [4.338713, 1.003186, 11.755943], [4.322254, 0.987859, 14.753062], [4.335221, 0.990299, 17.758591], [-1.494777, 10.787443, 11.777935], [-1.497701, 10.780213, 14.753062], [-1.496003, 10.786759, 17.758183], [-1.490825, 10.800421, -0.047073], [0.01309, 4.920038, 10.228225], [0.045547, 4.976055, 13.257193], [0.039388, 4.991616, 16.25578], [0.008775, 4.922493, 19.298032], [2.932761, 7.243156, 13.258782], [2.934486, 7.240595, 16.25578], [2.91002, 7.129237, 19.281633]]}}, "run_times": ["r²SCAN relaxation of a strained layer in the DFT code (20 atoms): 32 s on 16 vCPUs (AMD EPYC).", "r²SCAN bands and permittivity of a strained layer in the DFT code (20 atoms): 92 s on 16 vCPUs (AMD EPYC).", "r²SCAN, HSE06, dielectric-dependent hybrid and spin–orbit levels of a strained layer in the DFT code (20 atoms): 115 s on 16 vCPUs (Intel Xeon).", "r²SCAN relaxation of a strained layer in the DFT code (20 atoms): 23 s on 16 vCPUs (AMD EPYC).", "r²SCAN bands and permittivity of a strained layer in the DFT code (20 atoms): 193 s on 16 vCPUs (AMD EPYC).", "r²SCAN, HSE06, dielectric-dependent hybrid and spin–orbit levels of a strained layer in the DFT code (20 atoms): 45 s on 16 vCPUs (AMD EPYC).", "r²SCAN relaxation of the superlattice (140 atoms): 119 s on 16 vCPUs (AMD EPYC)."]}